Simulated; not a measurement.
{"series": "the vacancy at site 208 in a stack of SiO₂ on Si(001) (model 3), and in stacks of the same bonding, by the channel's share of Ge", "what_changes": "the channel's share of Ge", "about": "These values are gathered from the members' own records, and the series may have further members that aren't given here. A pair of members is compared in the methods that have both. The methods disagree on it if two put it in opposite orders, each by more than any stated margin, and it's otherwise too close to tell if one is within that margin. Signs are counted likewise. A percentage is null where the mean size is within the margin. Agreement between methods doesn't show that they're right.", "quantities": [{"quantity": "the formation energy of charge 0, in eV, with atoms exchanged with their elements", "methods_and_checks": [{"for": ["0%: a vacancy of O, 0.3 Å into the Si from interface 1, Si(001) under SiO₂ (at O208, which was bonded to two Si), from the valence edge of Si"], "about": "Plane-wave PAW DFT, with waves that fade out about a cutoff of 510 eV and end at 561, the one k-point (¼, ¼, ¼) and 0.01 eV of Gaussian smearing. The meta-GGA r²SCAN and the screened hybrid HSE06 each relaxed all the atoms, at a fixed lattice. Each cell is a periodic stack of 200 to 350 atoms or so, and a charge's images are corrected for in a model of layered dielectrics. Each charge has the lowest form that a search found near that site with the charge kept at the defect. Where a level lies outside the stack's gap, one of its charges is only metastable, and may lie several eV over a form that gives its carrier to the bands. A layer's band edges are calculated apart, in the same functional on a k-mesh, and lined up by the potential at its inner atoms. They are the bulk material's, and lack a thin layer's confinement, though a monolayer's are those of the lone sheet. A crystal's have r²SCAN's shift from spin–orbit coupling, which nothing else has, and a glass's lie in the tails of its bands. Against 10 measured levels of dangling bonds at Si and SiC under SiO₂, HSE06 was 0.58 eV off on average (28% of the gap). That failed our check, as it did no better between like cases than predicting no change. On Si its +1/0 levels were on average 0.31 eV too low (28%), and its 0/−1 levels 0.13 eV too high (12%). On SiC those of a C adatom over a second-layer C, which may not be the measured centre, were 2.01 eV too high (62%). Against 46 measured levels of main-group defects in bulk crystals, placed in the middle of such stacks' channels, HSE06 gave a value for 43, and was 0.13 eV off on average (7% of the gap). That missed our marks, but beat predicting no change between like cases. Against 24 measured levels of transition metals placed likewise, HSE06 was 0.18 eV off on average (13% of the gap). That passed our check. Against 9 measured levels in insulators, which are less surely assigned, HSE06 gave a value for 7, and was 0.54 eV off on average (8% of the insulator's calculated gap), mostly too low. That missed our marks, but beat predicting no change between like cases. Against 36 measured valence offsets at insulators, HSE06 was 0.73 eV off on average (36% of their size), mostly too low. That missed our marks, but beat predicting no change between like cases. HSE06's isotropic hyperfine couplings were a median of 22% from 9 measured ones. That missed our marks, but beat predicting no change between like cases. On SiO₂ on Si(001) (model 3): The disorder of so small a cell leaves a built-in field of about 0.5 V/nm in the film, in HSE06, which shifts its levels with depth."}, {"for": ["25%: a vacancy of O, 0.3 Å into the Si₀.₇₅Ge₀.₂₅ from interface 1, strained Si₀.₇₅Ge₀.₂₅(001) under SiO₂ (at O208, which was bonded to two Si), from the valence edge of Si₀.₇₅Ge₀.₂₅"], "about": "Plane-wave PAW DFT, with waves that fade out about a cutoff of 510 eV and end at 561, the one k-point (¼, ¼, ¼) and 0.01 eV of Gaussian smearing. The meta-GGA r²SCAN and the screened hybrid HSE06 each relaxed all the atoms, at a fixed lattice. Each cell is a periodic stack of 200 to 350 atoms or so, and a charge's images are corrected for in a model of layered dielectrics. Each charge has the lowest form that a search found near that site with the charge kept at the defect. Where a level lies outside the stack's gap, one of its charges is only metastable, and may lie several eV over a form that gives its carrier to the bands. A layer's band edges are calculated apart, in the same functional on a k-mesh, and lined up by the potential at its inner atoms. They are the bulk material's, and lack a thin layer's confinement, though a monolayer's are those of the lone sheet. A crystal's have r²SCAN's shift from spin–orbit coupling, which nothing else has, and a glass's lie in the tails of its bands. Against 10 measured levels of dangling bonds at Si and SiC under SiO₂, HSE06 was 0.58 eV off on average (28% of the gap). That failed our check, as it did no better between like cases than predicting no change. On Si its +1/0 levels were on average 0.31 eV too low (28%), and its 0/−1 levels 0.13 eV too high (12%). On SiC those of a C adatom over a second-layer C, which may not be the measured centre, were 2.01 eV too high (62%). Against 46 measured levels of main-group defects in bulk crystals, placed in the middle of such stacks' channels, HSE06 gave a value for 43, and was 0.13 eV off on average (7% of the gap). That missed our marks, but beat predicting no change between like cases. Against 24 measured levels of transition metals placed likewise, HSE06 was 0.18 eV off on average (13% of the gap). That passed our check. Against 9 measured levels in insulators, which are less surely assigned, HSE06 gave a value for 7, and was 0.54 eV off on average (8% of the insulator's calculated gap), mostly too low. That missed our marks, but beat predicting no change between like cases. Against 36 measured valence offsets at insulators, HSE06 was 0.73 eV off on average (36% of their size), mostly too low. That missed our marks, but beat predicting no change between like cases. HSE06's isotropic hyperfine couplings were a median of 22% from 9 measured ones. That missed our marks, but beat predicting no change between like cases. On SiO₂ on strained Si₀.₇₅Ge₀.₂₅(001): The disorder of so small a cell leaves a built-in field of about 0.5 V/nm in the film, in HSE06, which shifts its levels with depth. The alloy's order has two planes of pure Si and two of half Ge in turn, which a trend with depth will follow. The three planes beside interface 2 have no Ge."}, {"for": ["50%: a vacancy of O, 0.3 Å into the Si₀.₅Ge₀.₅ from interface 1, strained Si₀.₅Ge₀.₅(001) under SiO₂ (at O208, which was bonded to two Si), from the valence edge of Si₀.₅Ge₀.₅"], "about": "Plane-wave PAW DFT, with waves that fade out about a cutoff of 510 eV and end at 561, the one k-point (¼, ¼, ¼) and 0.01 eV of Gaussian smearing. The meta-GGA r²SCAN and the screened hybrid HSE06 each relaxed all the atoms, at a fixed lattice. Each cell is a periodic stack of 200 to 350 atoms or so, and a charge's images are corrected for in a model of layered dielectrics. Each charge has the lowest form that a search found near that site with the charge kept at the defect. Where a level lies outside the stack's gap, one of its charges is only metastable, and may lie several eV over a form that gives its carrier to the bands. A layer's band edges are calculated apart, in the same functional on a k-mesh, and lined up by the potential at its inner atoms. They are the bulk material's, and lack a thin layer's confinement, though a monolayer's are those of the lone sheet. A crystal's have r²SCAN's shift from spin–orbit coupling, which nothing else has, and a glass's lie in the tails of its bands. Against 10 measured levels of dangling bonds at Si and SiC under SiO₂, HSE06 was 0.58 eV off on average (28% of the gap). That failed our check, as it did no better between like cases than predicting no change. On Si its +1/0 levels were on average 0.31 eV too low (28%), and its 0/−1 levels 0.13 eV too high (12%). On SiC those of a C adatom over a second-layer C, which may not be the measured centre, were 2.01 eV too high (62%). Against 46 measured levels of main-group defects in bulk crystals, placed in the middle of such stacks' channels, HSE06 gave a value for 43, and was 0.13 eV off on average (7% of the gap). That missed our marks, but beat predicting no change between like cases. Against 24 measured levels of transition metals placed likewise, HSE06 was 0.18 eV off on average (13% of the gap). That passed our check. Against 9 measured levels in insulators, which are less surely assigned, HSE06 gave a value for 7, and was 0.54 eV off on average (8% of the insulator's calculated gap), mostly too low. That missed our marks, but beat predicting no change between like cases. Against 36 measured valence offsets at insulators, HSE06 was 0.73 eV off on average (36% of their size), mostly too low. That missed our marks, but beat predicting no change between like cases. HSE06's isotropic hyperfine couplings were a median of 22% from 9 measured ones. That missed our marks, but beat predicting no change between like cases. On SiO₂ on strained Si₀.₅Ge₀.₅(001): The disorder of so small a cell leaves a built-in field of about 0.5 V/nm in the film, in HSE06, which shifts its levels with depth."}], "members": [{"member": "0%: a vacancy of O, 0.3 Å into the Si from interface 1, Si(001) under SiO₂ (at O208, which was bonded to two Si), from the valence edge of Si", "HSE06": 4.97, "HISS": 5.38, "r²SCAN": 5.14}, {"member": "25%: a vacancy of O, 0.3 Å into the Si₀.₇₅Ge₀.₂₅ from interface 1, strained Si₀.₇₅Ge₀.₂₅(001) under SiO₂ (at O208, which was bonded to two Si), from the valence edge of Si₀.₇₅Ge₀.₂₅", "HSE06": 4.99, "HISS": 5.4, "r²SCAN": 5.16}, {"member": "50%: a vacancy of O, 0.3 Å into the Si₀.₅Ge₀.₅ from interface 1, strained Si₀.₅Ge₀.₅(001) under SiO₂ (at O208, which was bonded to two Si), from the valence edge of Si₀.₅Ge₀.₅", "HSE06": 5.01, "HISS": 5.42, "r²SCAN": 5.18}], "agreement": {"margin": 0.05, "all methods": {"on_each_member's_sign": {"agree": 3, "disagree": 0}, "on_each_pair's_order": {"agree": 0, "disagree": 0, "too_close_to_tell": 3}}, "HISS against HSE06": {"on_each_member's_sign": {"agree": 3, "disagree": 0}, "on_each_pair's_order": {"agree": 0, "disagree": 0, "too_close_to_tell": 3}, "mean_difference": 0.41, "mean_absolute_difference_as_percent_of_the_mean_size": 8.2, "mean_absolute_difference_in_changes_between_members_as_percent_of_their_mean_size": null}, "r²SCAN against HSE06": {"on_each_member's_sign": {"agree": 3, "disagree": 0}, "on_each_pair's_order": {"agree": 0, "disagree": 0, "too_close_to_tell": 3}, "mean_difference": 0.17, "mean_absolute_difference_as_percent_of_the_mean_size": 3.4, "mean_absolute_difference_in_changes_between_members_as_percent_of_their_mean_size": null}}}]}